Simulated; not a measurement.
{"material": "amorphous C₅₂H₄₈ at 1.693 g/cm³", "family": "covalent amorphous films", "design": {"base": "C", "second": "H", "second_percent": 48, "third": null, "third_percent": 0, "fourth": null, "fourth_percent": 0, "packing": 74}, "nominal_atomic_percent": {"C": 52.0, "H": 48.0}, "method": "One cell of this glass, which learned potentials quenched from the melt and DFT then relaxed. One cell's values scatter about the glass's. Springs hindered gas molecules from forming while it was hot, and where there is Si they also hinder any O from bonding to C or H. The density is an input. So fast a quench leaves far more dangling bonds than a real film has, and the composition may really crystallise or unmix. VASP then calculated the cells in r²SCAN+rVV10 at one k-point, without spin. A learned potential proposes how the ions follow a strain or a field, and directions in which it slides are pinned. That can leave one cell's modulus a fifth too high. The moduli are Voigt's averages, an upper bound. Neighbours are counted within 0.4 Å of the sum of their covalent radii but not across four-membered rings, and their means are over the atoms other than hydrogen. The mean bond length averages each kind of bond's median, and leaves out bonds to hydrogen. The formation energy is from the elements' crystals and molecules, with no correction. The electrons' responses are plain r²SCAN's. The spectrum is of independent electrons on a finer mesh, with the empty bands raised by HSE06's shift. The index is at 633 nm, from ε∞ in a finite field, with that spectrum's dispersion.", "check_against_measurements": {"summary": "Against measurements on deposited films, at their measured densities, this method's mean error, and its root-mean-square error in a change, were: Young's modulus 15% high and 31% (9 cases, and 4 with no value); index 31% high and 76% (10 cases, and 7 with no value); dielectric constant κ 4% low and 23% (13 cases, and 1 with no value). Over amorphous materials of all sorts, they were 1% high and 2% for 50 bond lengths, and 1% high and 13% for 53 coordination numbers. The index did no better than predicting no change. No formation energy or thermal conductivity was compared.", "properties": {"Young's modulus": {"bar": "missed, with an error in a change of 31%, against a bar of 22% and 143% for predicting no change", "least_change_taken_as_resolved": "37%"}, "dielectric constant κ": {"bar": "missed, with an error in a change of 23%, against a bar of 15% and 40% for predicting no change", "least_change_taken_as_resolved": "27%"}, "mean bond length": {"bar": "missed, with an error in a change of 2.7% among films, against a bar of 2% and 22% for predicting no change", "least_change_taken_as_resolved": "4%"}, "mean coordination number": {"bar": "missed, with an error in a change of 13% (15% among films), against a bar of 10% and 69% for predicting no change", "least_change_taken_as_resolved": "17%"}}, "failed": {"refractive index": "an error in a change of 76%, against a bar of 3.5% and 18% for predicting no change"}}, "atoms_in_the_cell": {"C": 78, "H": 72}, "density_g_per_cm3": 1.693, "youngs_modulus_gpa": 89.899, "mean_coordination": 3.538, "mean_bond_length_angstrom": 1.498, "formation_energy_ev_per_atom": 0.082, "pressure_gpa": 6.113, "bulk_modulus_gpa": 76.616, "shear_modulus_gpa": 34.459, "hse06_gap_between_levels_at_gamma_ev": 1.407, "failures": ["It gave no response to a field. Its ε∞ was very uneven or far too large, as a level in the gap can make it, and is left out."], "structure_from_the_learned_potential": {"cubic_cell_side_angstrom": 9.967, "positions_angstrom": {"C": [[4.284, 8.823, 7.522], [6.266, 6.817, 8.404], [8.915, 3.91, 8.002], [1.018, 6.206, 3.179], [7.008, 6.365, 4.872], [1.322, 6.549, 8.013], [3.032, 2.4, 5.607], [8.262, 9.483, 6.703], [5.271, 1.573, 2.655], [1.175, 5.753, 6.699], [9.242, 4.331, 5.637], [3.09, 5.088, 2.375], [6.984, 7.096, 6.052], [4.446, 6.985, 3.186], [6.906, 4.91, 1.98], [1.572, 0.9, 4.127], [4.514, 7.902, 2.19], [4.394, 2.003, 3.7], [8.169, 0.871, 5.984], [3.363, 4.602, 6.671], [6.881, 3.572, 2.707], [4.357, 0.715, 9.804], [6.281, 4.876, 7.025], [4.499, 3.597, 9.786], [0.097, 6.079, 8.825], [4.179, 9.33, 2.45], [7.515, 0.7, 4.654], [7.515, 6.207, 2.428], [5.162, 0.393, 2.029], [5.394, 5.136, 1.68], [3.491, 2.942, 3.356], [4.507, 5.565, 2.855], [5.654, 0.534, 0.625], [6.628, 1.718, 0.753], [3.845, 9.891, 6.602], [8.674, 1.956, 6.593], [5.952, 2.647, 1.842], [2.762, 3.366, 4.505], [9.675, 5.593, 6.42], [5.351, 6.203, 0.644], [7.122, 8.622, 6.034], [9.497, 9.71, 0.836], [2.141, 4.561, 4.64], [1.996, 5.324, 3.401], [1.181, 8.09, 7.76], [7.982, 1.146, 1.216], [8.885, 0.812, 8.73], [7.511, 8.306, 3.52], [6.007, 5.94, 9.414], [4.83, 3.699, 1.296], [9.209, 1.073, 0.207], [8.256, 9.707, 8.211], [0.711, 2.985, 9.573], [1.96, 1.251, 5.564], [2.116, 5.083, 6.018], [2.523, 6.345, 8.915], [2.366, 0.1, 6.522], [8.332, 9.635, 1.496], [7.954, 7.18, 1.572], [6.582, 6.318, 7.14], [8.384, 3.46, 6.592], [3.237, 3.102, 6.943], [4.03, 7.342, 4.545], [0.549, 9.778, 3.931], [9.134, 5.388, 7.861], [0.272, 2.103, 0.495], [7.001, 9.216, 4.588], [6.925, 3.745, 6.714], [9.593, 1.672, 7.74], [1.705, 8.647, 6.449], [4.88, 7.461, 0.909], [0.782, 8.94, 0.821], [4.396, 1.868, 5.188], [4.744, 0.695, 5.994], [7.315, 6.9, 3.67], [3.447, 3.631, 2.056], [0.148, 3.013, 8.206], [7.91, 8.482, 2.219]], "H": [[8.114, 7.068, 0.515], [4.49, 7.886, 7.008], [7.872, 8.926, 8.855], [7.367, 4.704, 1.008], [0.384, 5.436, 9.656], [5.779, 0.602, 6.276], [0.146, 3.746, 5.35], [8.722, 4.56, 4.712], [3.243, 9.556, 1.919], [2.451, 7.959, 6.081], [3.681, 1.372, 0.373], [3.954, 9.474, 3.502], [1.559, 9.495, 0.299], [6.79, 2.22, 9.766], [3.638, 2.972, 9.608], [0.139, 8.359, 7.896], [1.127, 8.751, 1.833], [3.603, 5.14, 7.566], [9.558, 6.933, 9.264], [0.991, 8.787, 3.843], [8.346, 1.735, 2.052], [5.185, 9.136, 8.035], [4.889, 8.166, 0.1], [7.88, 3.174, 2.864], [0.891, 3.36, 7.494], [1.058, 1.705, 5.958], [6.727, 1.427, 4.487], [6.35, 2.839, 6.882], [6.225, 7.875, 8.572], [4.5, 1.088, 8.795], [3.48, 6.63, 8.496], [5.315, 4.68, 7.437], [0.457, 1.043, 7.43], [3.841, 9.732, 9.74], [8.241, 0.892, 3.867], [5.929, 9.273, 4.379], [0.647, 2.102, 1.516], [2.851, 5.645, 1.47], [8.182, 5.868, 7.956], [2.128, 0.476, 7.533], [1.16, 1.825, 3.715], [6.341, 4.927, 9.26], [6.24, 8.945, 6.564], [0.67, 7.97, 0.351], [6.425, 3.664, 3.697], [2.439, 0.684, 3.517], [4.598, 8.165, 4.96], [5.309, 3.224, 9.168], [1.688, 8.585, 8.58], [4.242, 4.575, 9.412], [2.47, 2.892, 7.676], [2.389, 6.952, 9.811], [6.771, 5.317, 4.926], [5.118, 2.648, 5.472], [2.692, 3.17, 1.417], [8.179, 3.684, 8.779], [9.963, 9.959, 3.022], [4.188, 4.722, 5.97], [2.576, 5.312, 9.244], [3.536, 8.613, 8.273], [4.086, 6.505, 5.231], [4.741, 4.982, 3.748], [1.461, 3.714, 9.847], [9.21, 9.004, 6.438], [0.914, 8.601, 5.719], [2.994, 7.676, 4.502], [4.166, 2.74, 7.383], [0.948, 6.731, 2.238], [9.792, 9.754, 4.732], [6.202, 9.641, 0.243], [0.25, 6.401, 3.914], [9.242, 6.498, 5.988]]}}, "structure_relaxed_by_dft": {"cubic_cell_side_angstrom": 9.967, "positions_angstrom": {"C": [[4.33, 8.847, 7.55], [6.301, 6.822, 8.415], [8.937, 3.876, 8.004], [0.929, 6.124, 3.102], [6.982, 6.357, 4.86], [1.303, 6.561, 8.01], [3.059, 2.427, 5.608], [8.264, 9.463, 6.704], [5.289, 1.576, 2.647], [1.161, 5.769, 6.692], [9.225, 4.334, 5.628], [3.065, 5.074, 2.362], [6.973, 7.091, 6.053], [4.423, 6.989, 3.191], [6.886, 4.915, 1.966], [1.584, 0.893, 4.16], [4.498, 7.91, 2.198], [4.411, 2.011, 3.696], [8.166, 0.852, 5.987], [3.386, 4.677, 6.621], [6.88, 3.577, 2.692], [4.34, 0.732, 9.796], [6.294, 4.861, 7.02], [4.486, 3.592, 9.762], [0.066, 6.11, 8.823], [4.177, 9.344, 2.44], [7.495, 0.696, 4.664], [7.478, 6.214, 2.42], [5.175, 0.4, 2.019], [5.37, 5.138, 1.672], [3.498, 2.937, 3.348], [4.476, 5.555, 2.847], [5.648, 0.548, 0.605], [6.633, 1.731, 0.738], [3.884, 9.927, 6.637], [8.682, 1.933, 6.59], [5.955, 2.658, 1.825], [2.763, 3.371, 4.493], [9.655, 5.59, 6.427], [5.327, 6.209, 0.637], [7.108, 8.615, 6.039], [9.506, 9.709, 0.864], [2.103, 4.545, 4.621], [1.943, 5.289, 3.363], [1.206, 8.11, 7.772], [7.984, 1.148, 1.21], [8.897, 0.783, 8.736], [7.44, 8.322, 3.522], [5.989, 5.942, 9.4], [4.819, 3.695, 1.28], [9.223, 1.059, 0.218], [8.262, 9.68, 8.213], [0.738, 2.97, 9.567], [1.988, 1.271, 5.596], [2.101, 5.111, 5.995], [2.501, 6.335, 8.919], [2.405, 0.134, 6.563], [8.328, 9.642, 1.508], [7.935, 7.19, 1.583], [6.6, 6.314, 7.137], [8.4, 3.438, 6.593], [3.278, 3.18, 6.927], [4.016, 7.29, 4.567], [0.56, 9.76, 3.974], [9.132, 5.362, 7.864], [0.292, 2.092, 0.493], [6.948, 9.222, 4.603], [6.939, 3.723, 6.726], [9.601, 1.636, 7.742], [1.772, 8.662, 6.476], [4.869, 7.466, 0.906], [0.798, 8.941, 0.862], [4.427, 1.895, 5.194], [4.777, 0.727, 6.015], [7.235, 6.906, 3.66], [3.437, 3.615, 2.042], [0.172, 2.981, 8.2], [7.872, 8.501, 2.236]], "H": [[8.175, 7.068, 0.538], [4.547, 7.918, 7.019], [7.87, 8.902, 8.858], [7.346, 4.71, 0.988], [0.34, 5.51, 9.696], [5.815, 0.631, 6.292], [0.133, 3.772, 5.302], [8.673, 4.575, 4.72], [3.239, 9.575, 1.912], [2.55, 7.983, 6.153], [3.667, 1.386, 0.378], [3.949, 9.498, 3.493], [1.575, 9.507, 0.34], [6.805, 2.237, 9.749], [3.618, 2.972, 9.589], [0.17, 8.416, 7.898], [1.143, 8.75, 1.879], [3.635, 5.233, 7.509], [9.505, 6.985, 9.204], [1.011, 8.77, 3.872], [8.346, 1.74, 2.051], [5.223, 9.165, 8.077], [4.871, 8.176, 0.093], [7.887, 3.189, 2.846], [0.907, 3.315, 7.47], [1.087, 1.738, 5.99], [6.717, 1.441, 4.499], [6.36, 2.817, 6.903], [6.282, 7.882, 8.587], [4.477, 1.108, 8.783], [3.456, 6.656, 8.513], [5.315, 4.667, 7.409], [0.459, 1.004, 7.412], [3.821, 9.746, 9.743], [8.223, 0.865, 3.87], [5.867, 9.297, 4.43], [0.668, 2.096, 1.518], [2.825, 5.621, 1.448], [8.157, 5.798, 7.958], [2.165, 0.502, 7.58], [1.166, 1.813, 3.73], [6.286, 4.919, 9.224], [6.234, 8.935, 6.583], [0.698, 7.968, 0.385], [6.429, 3.664, 3.688], [2.45, 0.674, 3.547], [4.179, 8.323, 4.86], [5.293, 3.2, 9.147], [1.724, 8.578, 8.606], [4.237, 4.57, 9.373], [2.517, 2.991, 7.678], [2.344, 6.912, 9.836], [6.768, 5.303, 4.922], [5.151, 2.681, 5.465], [2.686, 3.136, 1.404], [8.204, 3.636, 8.787], [9.961, 9.951, 3.069], [4.196, 4.813, 5.904], [2.573, 5.289, 9.211], [3.575, 8.614, 8.289], [4.531, 6.644, 5.277], [4.725, 4.974, 3.741], [1.477, 3.714, 9.842], [9.218, 8.986, 6.442], [1.016, 8.59, 5.709], [2.948, 7.071, 4.659], [4.208, 2.825, 7.373], [0.847, 6.619, 2.143], [9.811, 9.724, 4.785], [6.195, 9.653, 0.21], [0.136, 6.315, 3.817], [9.21, 6.505, 6.016]]}}, "run_times": ["melt and quenches on learned NEPs in LAMMPS, and an anneal on PET-MAD-S 1.6, 6 runs (150 atoms): 6,909 to 7,986 s each on 4 vCPUs (AMD EPYC).", "r²SCAN+rVV10 relaxation in VASP, 6 runs (150 atoms): 545 to 1,759 s each on 16 vCPUs (AMD EPYC).", "r²SCAN response to a field in VASP, 3 runs (150 atoms): 1,050 to 2,189 s each on 16 vCPUs (AMD EPYC).", "r²SCAN+rVV10 force constants in VASP, 3 runs (150 atoms): 445 to 727 s each on 16 vCPUs (AMD EPYC).", "r²SCAN+rVV10 elastic constants in VASP, 5 runs (150 atoms): 814 to 1,321 s each on 16 vCPUs (AMD EPYC).", "HSE06 levels in VASP, 4 runs (150 atoms): 79 to 1,279 s each on 16 vCPUs (AMD EPYC).", "r²SCAN optical spectrum in VASP, 4 runs (150 atoms): 282 to 587 s each on 16 vCPUs (AMD EPYC, Intel Xeon).", "r²SCAN response to a field in VASP, with no result: 61 s on 16 vCPUs (AMD EPYC).", "r²SCAN+rVV10 elastic constants in VASP, with no result: 1,764 s on 16 vCPUs (AMD EPYC)."]}